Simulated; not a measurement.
{"series": "Loss of H from GeHₙ(NMe2)₄₋ₙ as a radical, in the gas", "what_changes": "the number of H ligands, n", "about": "These values are gathered from the members' own records, and the series may have further members that aren't given here. A pair of members is compared in the methods that have both. The methods disagree on it if two put it in opposite orders, each by more than any stated margin, and it's otherwise too close to tell if one is within that margin. Signs are counted likewise. A percentage is null where the mean size is within the margin. Agreement between methods doesn't show that they're right.", "quantities": [{"quantity": "the reaction's enthalpy at 298 K, in kJ/mol", "methods_and_checks": ["Single points, in Gaussian bases, on PBE0-D3(BJ) structures, with shared vibrational and spin–orbit terms. CCSD(T) is in a triple-zeta basis, with MP2's correction to quadruple zeta. A member may never have been made. The check that follows covers only the members that are marked as within it. On 36 measured main-group bond enthalpies (nearly all to H, halogens or alkyls, and none of them to Ga or In), ωB97M-V is off by a mean of 10 kJ/mol (3.1%), and passes the marks that were set beforehand."], "members": [{"member": "GeH(NMe2)3", "note": "It's within the check.", "ωB97M-V": 335.5, "PBE0-D3(BJ)": 318.6, "r²SCAN-D4": 308.3, "ωB97M(2)": 338.5, "CCSD(T)": 341.4}, {"member": "GeH2(NMe2)2", "note": "It's within the check.", "ωB97M-V": 336.0, "PBE0-D3(BJ)": 320.9, "r²SCAN-D4": 315.0, "ωB97M(2)": 340.8, "CCSD(T)": 343.3}, {"member": "GeH3(NMe2)", "note": "It's within the check.", "ωB97M-V": 329.4, "PBE0-D3(BJ)": 315.6, "r²SCAN-D4": 313.7, "ωB97M(2)": 335.3, "CCSD(T)": 337.7}, {"member": "GeH4", "note": "It's within the check.", "ωB97M-V": 350.8, "PBE0-D3(BJ)": 341.4, "r²SCAN-D4": 343.3, "ωB97M(2)": 356.0, "CCSD(T)": 356.4}], "agreement": {"margin": 4.0, "all methods": {"on_each_member's_sign": {"agree": 4, "disagree": 0}, "on_each_pair's_order": {"agree": 3, "disagree": 1, "too_close_to_tell": 2}}, "PBE0-D3(BJ) against ωB97M-V": {"on_each_member's_sign": {"agree": 4, "disagree": 0}, "on_each_pair's_order": {"agree": 4, "disagree": 0, "too_close_to_tell": 2}, "mean_difference": -13.8, "mean_absolute_difference_as_percent_of_the_mean_size": 4.1, "mean_absolute_difference_in_changes_between_members_as_percent_of_their_mean_size": 36.8}, "r²SCAN-D4 against ωB97M-V": {"on_each_member's_sign": {"agree": 4, "disagree": 0}, "on_each_pair's_order": {"agree": 3, "disagree": 1, "too_close_to_tell": 2}, "mean_difference": -17.8, "mean_absolute_difference_as_percent_of_the_mean_size": 5.3, "mean_absolute_difference_in_changes_between_members_as_percent_of_their_mean_size": 99.5}, "ωB97M(2) against ωB97M-V": {"on_each_member's_sign": {"agree": 4, "disagree": 0}, "on_each_pair's_order": {"agree": 4, "disagree": 0, "too_close_to_tell": 2}, "mean_difference": 4.73, "mean_absolute_difference_as_percent_of_the_mean_size": 1.4, "mean_absolute_difference_in_changes_between_members_as_percent_of_their_mean_size": 14.1}, "CCSD(T) against ωB97M-V": {"on_each_member's_sign": {"agree": 4, "disagree": 0}, "on_each_pair's_order": {"agree": 4, "disagree": 0, "too_close_to_tell": 2}, "mean_difference": 6.77, "mean_absolute_difference_as_percent_of_the_mean_size": 2.0, "mean_absolute_difference_in_changes_between_members_as_percent_of_their_mean_size": 14.7}}}, {"quantity": "the length of the bond that breaks, in Å", "methods_and_checks": ["Relaxed in PBE0-D3(BJ), in the DFT code. On 33 measured gas-phase bond lengths, PBE0-D3(BJ) is off by a mean of 0.009 Å (0.5%), and passes the marks that were set beforehand."], "members": [{"member": "GeH(NMe2)3", "PBE0-D3(BJ)": 1.536}, {"member": "GeH2(NMe2)2", "PBE0-D3(BJ)": 1.539}, {"member": "GeH3(NMe2)", "PBE0-D3(BJ)": 1.542}, {"member": "GeH4", "PBE0-D3(BJ)": 1.525}]}]}